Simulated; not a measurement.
{"formula": "Ni3FeSe8", "space_group": "C2/m", "property": "altermagnetism and spin splitting", "method": {"name": "r²SCAN+rVV10", "program": "dft", "known_error": "Its classing of a given order agreed with a second analysis for all 137 antiferromagnets in our tests, so it is as sure as the calculated order and structure."}, "notes": ["In the calculated order, spins are opposed in all of the Fe–Fe pairs at 5.10 Å and in none at 7.07 Å. The real crystal's pattern can be another.", "The remaining notes are on the crystal's structure and ground state.", "Without a U, r²SCAN+rVV10 can turn an insulating sulfide or selenide with moments into a metal, as r²SCAN did GaV₄S₈ in our tests, though most such metals had no gap in HSE06 either.", "r²SCAN+rVV10 can give a metal moments that are too large, or that the real one lacks, and can choose the wrong order."], "caution": "The crystal's structure or ground state is in some doubt; see the notes after the results.", "structure": {"cell": {"a": 12.234, "b": 7.068, "c": 5.101, "beta": 89.58}, "sites": [["Ni", "2a", 0, 0, 0], ["Ni", "4e", 0.25, 0.25, 0], ["Fe", "2b", 0, 0.5, 0], ["Se", "4i", 0.1659, 0, 0.2353], ["Se", "4i", 0.3343, 0, 0.7548], ["Se", "8j", 0.0843, 0.2511, 0.7545]], "relaxed_in": "r²SCAN+rVV10", "starting_structure": "a calculated one from the Alexandria database"}, "values": {"is_altermagnet": false, "largest_spin_moment_within_a_sphere_μB": 1.78}, "ground_state": {"method": "r²SCAN+rVV10", "program": "dft", "energy_above_hull_meV_per_atom": 33, "magnetic_order": "antiferromagnetic"}, "notes_on_the_results": {"notes": ["It isn't an altermagnet, since a translation takes one spin's atoms to the other's, which makes the two spins' bands the same at every k-point. None of the orders that were searched is one.", "The remaining notes are on the crystal's structure and ground state.", "The crystal's relaxation moved far from the starting structure.", "The crystal's structure is within 0.1 Å of space group P-3m1."]}}